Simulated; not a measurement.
{"formula": "CaCl2", "space_group": "P4_2/mnm", "property": "Seebeck coefficient against doping and temperature", "of": {"carriers": "electrons"}, "method": {"name": "Boltzmann equation at a constant relaxation time, on r²SCAN's bands with spin–orbit coupling and without rVV10", "program": "The DFT code and BoltzTraP2 26.3.1", "known_error": "In our only tests with gaps over 1 eV in r²SCAN, on three oxides and TiCoSb, whose gaps reach 2.2 eV, it fell short of all 14 measured coefficients, typically by a third."}, "notes": ["BoltzTraP2 interpolated the bands from 79 k-points that symmetry leaves distinct, and misses further points near the edges by about 1 meV.", "Each mass is that of one parabolic band with as many electrons and the same conductivity or Seebeck coefficient.", "The values without an axis are for grains of all orientations side by side.", "While one sign of carrier conducts, the coefficient depends on how the relaxation time changes with energy, and not on its length. The second set of values has scattering in proportion to the density of states, which in doped crystals missed measurements by more, nearly always falling short, and sometimes had the wrong sign.", "Doping only moves the Fermi level in the static crystal's bands, which is crude at 10²¹ per cm³. Phonon drag and polarons are left out, and whether the crystal can be so doped or so heated isn't calculated.", "The remaining notes are on the crystal's structure and ground state.", "A measured crystal that otherwise matches it is reported with a distortion to a lower symmetry, which the calculated one lacks.", "A real form can lie above another if it is made at high pressure or temperature. DFT can also misrank two forms, as r²SCAN puts rutile above anatase, and hcp Co above bcc.", "The gap of a halide in r²SCAN+rVV10 is typically 25 to 35% too narrow, by our tests."], "caution": "The crystal's structure or ground state is in some doubt; see the notes after the results.", "values": {"net_doping_per_cm3": [1e+18, 1e+19, 1e+20, 1e+21], "seebeck_coefficient_microvolt_per_K": {"300 K": [-490, -294, -124, -62], "600 K": [-601, -405, -222, -122], "900 K": [-695, -498, -309, -171]}, "seebeck_coefficient_with_scattering_by_density_of_states_microvolt_per_K": {"300 K": [-432, -239, -78, 5], "600 K": [-523, -326, -141, -14], "900 K": [-585, -387, -196, -46]}, "seebeck_coefficient_by_axis_microvolt_per_K": {"a": {"300 K": [-484, -289, -118, -54], "600 K": [-588, -391, -208, -112], "900 K": [-678, -481, -293, -164]}, "c": {"300 K": [-495, -300, -130, -68], "600 K": [-613, -416, -234, -129], "900 K": [-708, -510, -321, -175]}}, "conductivity_over_relaxation_time_1e18_per_ohm_m_s": {"300 K": [0.029, 0.29, 2.8, 22], "600 K": [0.026, 0.26, 2.5, 21], "900 K": [0.023, 0.23, 2.3, 20]}, "conductivity_over_relaxation_time_by_axis_1e18_per_ohm_m_s": {"a": {"300 K": [0.022, 0.22, 2.0, 13], "600 K": [0.019, 0.18, 1.7, 12], "900 K": [0.015, 0.15, 1.5, 12]}, "c": {"300 K": [0.043, 0.43, 4.3, 40], "600 K": [0.042, 0.42, 4.1, 39], "900 K": [0.039, 0.39, 3.9, 36]}}, "fermi_level_above_the_conduction_band_bottom_eV": {"300 K": [-0.08, -0.02, 0.07, 0.27], "600 K": [-0.22, -0.1, 0.03, 0.25], "900 K": [-0.4, -0.22, -0.03, 0.2]}, "conductivity_mass_in_electron_masses": {"300 K": [0.97, 0.97, 1.0, 1.3], "600 K": [1.1, 1.1, 1.1, 1.3], "900 K": [1.2, 1.2, 1.2, 1.4]}, "seebeck_mass_in_electron_masses": {"300 K": [0.97, 0.97, 1.0, 2.1], "600 K": [1.2, 1.2, 1.2, 2.3], "900 K": [1.6, 1.6, 1.7, 2.5]}, "highest_power_factor_over_relaxation_time_1e10_W_per_m_K2_s": {"300 K": 8.4, "600 K": 32, "900 K": 57}, "doping_at_that_power_factor_per_cm3": {"300 K": 1e+21, "600 K": 1e+21, "900 K": 1e+21}, "seebeck_coefficient_at_that_power_factor_microvolt_per_K": {"300 K": -62, "600 K": -122, "900 K": -171}, "with_a_coefficient_of_at_least_100_microvolt_per_K": {"highest_power_factor_over_relaxation_time_1e10_W_per_m_K2_s": {"300 K": 4.3}, "doping_at_that_power_factor_per_cm3": {"300 K": 1e+20}, "seebeck_coefficient_at_that_power_factor_microvolt_per_K": {"300 K": -127}}, "gap_of_these_bands_eV": 5.92}, "structure": {"cell": {"a": 6.365, "c": 4.147}, "sites": [["Ca", "2a", 0, 0, 0], ["Cl", "4f", 0.3026, 0.3026, 0]], "relaxed_in": "r²SCAN+rVV10", "starting_structure": "a calculated one from the Materials Project"}, "ground_state": {"method": "r²SCAN+rVV10", "program": "dft", "energy_above_hull_meV_per_atom": 13, "magnetic_order": "none"}, "notes_on_the_results": {"notes": ["The bands have a gap of 5.92 eV, against a gap of 5.92 eV without spin–orbit coupling.", "Within 0.3 eV of their bottom, the conduction bands have minima at Γ (one valley) and at Γ (one valley, 0.26 eV higher).", "The highest power factor is sought among the dopings of 10¹⁷ to 10²¹ per cm³ that give the coefficient the carriers' own sign, and leave the Fermi level within 0.5 eV of the gap. At 300, 600 and 900 K it is still rising at one of those limits. At 300 K its coefficient is under 100 μV/K in size, so the carriers' own conduction of heat would leave a poor thermoelectric.", "The remaining notes are on the crystal's structure and ground state.", "The crystal lies 13 meV per atom above another structure of this formula, one built by analogy in space group Pbca."]}, "run_times": {"this_property": ["r²SCAN single point, 2 runs (6 atoms): 6 s (54 k-points) and 7 s (216 k-points) on 4 vCPUs (AMD EPYC).", "r²SCAN single point with band energies, 2 runs (6 atoms, 54 k-points): 5 s (bands at 10 k-points) and 10 s (bands at 60 k-points) on 4 vCPUs (AMD EPYC).", "r²SCAN+SOC single point with band energies, 2 runs (6 atoms, 54 k-points): 15 s (bands at 36 k-points) and 19 s (bands at 55 k-points) on 16 vCPUs (Intel Xeon).", "r²SCAN+SOC single point with band energies (6 atoms, 54 k-points, bands at 16 k-points): 12 s on 4 vCPUs (Intel Xeon).", "BoltzTraP2, band interpolation and Boltzmann transport (6 atoms, 14 bands, 79 irreducible k-points): 5 s on 4 vCPUs (AMD EPYC).", "BoltzTraP2, band interpolation and search for valleys (6 atoms, 14 bands, 79 irreducible k-points): 2 s on 4 vCPUs (AMD EPYC).", "Together these used 12 vCPU-minutes."]}}